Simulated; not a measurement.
{"formula": "Li3TlZn4F12", "space_group": "Im-3", "property": "electric field gradients and quadrupole couplings", "method": {"name": "r²SCAN", "program": "dft", "known_error": "In our tests on 74 crystals, 83 quadrupole couplings of various elements lay typically 10% from the measured ones, and within 25% four times in five, though small ones can be far off."}, "notes": ["The gradients are for atoms at rest. Vzz is the tensor's principal value of largest size. A coupling is the size of eQVzz/h, for the isotope's tabulated quadrupole moment Q (Stone, IAEA, INDC(NDS)-0833, 2021).", "Spin–orbit coupling is left out, which can move the gradients at and beside Tl. In our tests it moved some heavy elements' by next to nothing, and Bi's in Bi₂Se₃ by over half.", "The remaining notes are on the crystal's structure and ground state.", "Without spin–orbit coupling, the gap in r²SCAN of a halide of Tl or Pb is typically about 10% too narrow."], "values": {"sites": {"Li": {"Vzz_1e21_V_per_m2": 0.29, "asymmetry": 0.11, "isotope": "7Li", "quadrupole_coupling_size_MHz": 0.279, "highest_NQR_line_MHz": 0.14}, "Tl": {"Vzz_1e21_V_per_m2": 0.0}, "Zn": {"Vzz_1e21_V_per_m2": 1.58, "asymmetry": 0.0, "Vzz_axis": "along ⟨111⟩", "isotope": "67Zn", "quadrupole_coupling_size_MHz": 4.65, "highest_NQR_line_MHz": 1.4}, "F": {"Vzz_1e21_V_per_m2": 7.54, "asymmetry": 0.45}}}, "structure": {"cell": {"a": 7.652}, "sites": [["Li", "6b", 0, 0.5, 0.5], ["Tl", "2a", 0, 0, 0], ["Zn", "8c", 0.25, 0.25, 0.25], ["F", "24g", 0, 0.1832, 0.3169]], "relaxed_in": "r²SCAN", "starting_structure": "a calculated one from the Alexandria database"}, "ground_state": {"method": "r²SCAN", "program": "dft", "energy_above_hull_meV_per_atom": 43, "magnetic_order": "none"}, "notes_on_the_results": {"notes": ["Among the atoms of Zn, Vzz lies along 4 different directions."]}, "run_times": {"this_property": ["r²SCAN single point with electric field gradients (20 atoms, 6×6×6 k-mesh): 12 s on 4 vCPUs (Intel Xeon)."]}}